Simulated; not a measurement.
{"material": "amorphous HfAl₂O₅", "defect": "I in place of O", "method": "These results are calculated by density functional theory, in the hybrid HSE06 unless a key names another functional. The film is modelled by 6 periodic cells, with no surface, which were chosen from 8 for a low energy and a wide gap. First the learned potential PET-MAD-S 1.6 quenched them from the melt at about 70 K/ps, with springs to keep hot anions from pairing. r²SCAN then aged each by keeping whichever of over 100 local disturbances lowered it, and r²SCAN+rVV10 relaxed it to zero stress. Plain r²SCAN then relaxed its atoms once more. Each site is a random O atom of a cell. The film only relaxes about the defect, and isn't melted or annealed with it, so an impurity that was there during growth may be bonded otherwise. Our plane-wave PAW DFT code relaxed each charge at fixed volume and spin, first in r²SCAN (500 eV) from distorted starts and from the neighbouring charges' structures, and then in HSE06 (450 eV) from the best of those, at the k-point (¼, ¼, ¼), with Γ too for the band edges. Spin–orbit coupling and zero-point motion are left out. Charged cells have Kumagai and Oba's correction, and vertical levels that of Gake et al., both in our own code, with the film's dielectric constants from perturbation theory in r²SCAN, at Γ in one to three of its cells.", "known_error": "In our tests, mostly on vacancies, H and main-group guests in oxides and nitrides, a site's thermodynamic level in HSE06 moved by 0.05 eV in VASP at the same structures (root mean square), by 0.2 in a cell four times as large, and by 0.2 with 60% more starts, which moved a mean of six sites by 0.1. Most hardly moved, and a few by 1 eV or more. Those starts moved HSE06's vertical levels by 0.4 eV, and formation energies in both HSE06 and r²SCAN by 0.2, apart from two sites in Si₃N₄. Where we compared them, HSE06's gaps of such cells lay from about 1.5 eV under measured ones (SiO₂ and AlN) to about 1 over (Nb₂O₅), so whether a level near an edge is in a real film's gap isn't settled.", "check_against_measurements": "In HSE06, eleven vertical levels in amorphous oxides were 0.9 eV from measured absorption, photoemission and detrapping energies (root mean square), which misses our bar of 0.6, though an absorption also has the attraction that these leave out. The error in a change was 1.2 eV, against 2.1 for predicting none. HSE06's thermodynamic levels in two silicate glasses failed against redox potentials in melts: under 80% of pairs were in order, and changes were worse than predicting none. A melt compensates each charge and these cells don't, and the errors follow the defect's charge, by about 1 eV for each unit.", "definitions": "A level is the Fermi level at which two relaxed charges are equal in energy, whatever barrier lies between them. A vertical level keeps the atoms of its first charge, and has no attraction between electron and hole. Each method's edges are its own highest filled and lowest empty levels of the same cell with nothing added. They can be tail states, and they and the film's own traps can lie on the miscoordinated atoms that a fast quench leaves. U is the level at which a charge gains an electron less that at which it loses one. It is given only at sites where every carrier is on or beside the defect, so its mean needn't be the difference of the mean levels. A carrier counts as spread if under about half of it lies in a sphere of 15 atoms' volume. So small a cell can't hold a shallow, hydrogen-like state. A state with no unpaired electron is spin-restricted. Each method has its own state of each charge, which is the lowest that it found, except that one with a spread carrier has to be 0.7 eV lower to count, and one with a carrier trapped elsewhere 0.5 eV. Charges that weren't tried can be lower, as the film itself can trap further carriers. A bond is any contact within 0.45 Å of the covalent radii's sum that no third atom bridges at over 80°. Formation energies have the Fermi level at the method's own valence edge, and exchange atoms with solid I₂ and O₂ molecules. They leave out what the glass itself gained, where undoing the defect shows a gain. An atom's spin or share is that in its Voronoi cell.", "charges_tried": ["+1", "0", "−1"], "site": "6 of 6", "place_angstrom": [10.48, 11.08, 5.95], "bonds_of_the_O_that_was_there_in_r2scan": "Hf at 1.98, Hf at 2.06, Hf at 2.84 Å", "the_host_cells_atoms_by_number_of_bonds_in_r2scan": {"Al": {"4": 12, "5": 16}, "Hf": {"5": 1, "6": 6, "7": 6, "8": 1}, "O": {"2": 1, "3": 59, "4": 10}}, "structure_before_relaxing_made_from_the_r2scan_host": {"lattice_angstrom": [[10.791, 0.1, -0.042], [0.098, 10.955, 0.252], [-0.041, 0.252, 10.757]], "positions_angstrom": {"Al1": [6.26, 1.24, 0.0], "Al2": [2.2, 8.17, 2.0], "Al3": [8.25, 2.68, 8.55], "Al4": [1.73, 4.39, 8.65], "Al5": [5.03, 7.85, 1.93], "Al6": [6.22, 3.87, 6.17], "Al7": [8.32, 8.06, 10.44], "Al8": [5.21, 2.36, 2.54], "Al9": [2.79, 6.66, 9.93], "Al10": [5.79, 10.55, 2.61], "Al11": [7.37, 8.32, 4.0], "Al12": [9.44, 3.88, 0.47], "Al13": [7.8, 1.38, 5.52], "Al14": [8.97, 5.98, 2.09], "Al15": [10.79, 7.15, 8.44], "Al16": [3.87, 10.4, 11.01], "Al17": [1.21, 5.73, 1.28], "Al18": [8.58, 11.52, 2.58], "Al19": [5.78, 8.23, 9.68], "Al20": [8.44, 5.61, 4.8], "Al21": [10.71, 4.69, 6.47], "Al22": [3.26, 4.06, 3.18], "Al23": [4.01, 8.1, 4.74], "Al24": [6.09, 8.08, 6.47], "Al25": [4.8, 5.66, 8.22], "Al26": [1.66, 9.48, 9.8], "Al27": [0.92, 7.46, 5.62], "Al28": [5.47, 5.59, 3.84], "Hf29": [10.23, 8.89, 2.64], "Hf30": [9.37, 9.44, 5.95], "Hf31": [7.17, 10.64, 8.34], "Hf32": [10.33, 0.57, 7.71], "Hf33": [10.05, 2.88, 3.55], "Hf34": [2.32, 0.38, 2.7], "Hf35": [3.43, 1.25, 8.37], "Hf36": [2.83, 5.14, 5.9], "Hf37": [5.97, 4.76, 0.58], "Hf38": [10.67, 1.09, 0.13], "Hf39": [4.91, 0.54, 5.57], "Hf40": [1.71, 1.91, 5.59], "Hf41": [2.41, 3.09, 0.57], "Hf42": [7.77, 5.65, 8.47], "O43": [0.86, 5.72, 5.5], "O44": [2.72, 6.77, 0.94], "O45": [7.21, 1.45, 9.35], "O46": [5.57, 7.2, 4.8], "O47": [9.09, 5.53, 6.43], "O48": [10.81, 8.14, 6.98], "O49": [5.6, 0.9, 3.52], "O50": [2.68, 7.49, 5.71], "O51": [5.9, 4.79, 9.34], "O52": [7.29, 10.73, 6.12], "O53": [8.58, 4.13, 9.64], "O54": [1.34, 9.62, 2.91], "O55": [8.56, 1.6, 7.09], "O56": [5.67, 6.25, 2.12], "O57": [6.11, 2.66, 1.03], "O58": [9.45, 4.78, 3.56], "O59": [13.15, 9.38, 0.61], "O60": [-0.23, 8.3, 4.61], "O61": [5.24, 0.49, 7.6], "O62": [3.12, 10.33, 9.27], "O63": [6.23, 6.52, 7.42], "O64": [3.43, 2.3, 2.33], "O65": [1.74, 5.21, 10.32], "O66": [4.63, 0.95, 10.21], "O67": [6.18, 8.89, 2.85], "O68": [10.48, 3.11, 5.49], "O69": [4.88, 9.38, 5.66], "O70": [2.99, 0.43, 4.6], "O71": [7.94, 4.74, 1.31], "O72": [0.72, 7.22, 2.28], "O73": [6.04, 8.93, 8.05], "O74": [3.65, 8.19, 3.02], "O75": [0.9, 1.64, 3.52], "O76": [6.84, 4.92, 4.86], "O77": [8.54, 1.55, 3.9], "O78": [2.66, 2.94, 9.29], "O79": [6.27, 2.23, 5.59], "O80": [9.27, 2.2, 1.54], "O81": [0.21, 5.32, 8.19], "O82": [8.55, 9.76, 3.69], "O83": [9.18, 7.19, 9.13], "O84": [7.08, 11.22, 1.61], "O85": [5.12, 3.91, 3.25], "O86": [10.29, 5.37, 1.04], "O87": [3.62, 1.88, 6.47], "O88": [7.38, 3.86, 7.48], "O89": [9.89, 10.69, 1.68], "O90": [5.02, 8.71, 0.38], "O91": [1.57, 3.71, 6.96], "O92": [3.66, 5.63, 4.08], "O93": [1.4, 7.78, 9.37], "O94": [8.26, 6.88, 3.54], "O95": [2.59, 3.49, 4.71], "O96": [9.1, 9.95, 7.92], "O97": [0.3, 10.55, 9.79], "O98": [7.71, 8.2, 5.74], "O99": [4.42, 7.06, 9.39], "O100": [9.05, 7.74, 1.29], "O101": [0.27, 3.23, 10.95], "O102": [1.8, 1.01, 0.75], "O103": [1.81, 4.34, 2.19], "O104": [6.94, 6.92, 10.24], "O105": [2.96, 5.63, 8.12], "O106": [7.37, 9.47, 10.03], "O107": [9.83, 1.94, 9.12], "O108": [1.49, 0.99, 7.46], "O109": [4.17, 10.64, 2.01], "O110": [4.07, 4.28, 0.65], "O111": [4.7, 4.6, 6.67], "I112": [10.48, 11.08, 5.95]}}, "gap_in_hse06_ev": 5.51, "gap_in_r2scan_ev": 4.44, "levels": [{"charges": "+1/0", "above_valence_edge_in_hse06_ev": 4.06, "below_conduction_edge_in_hse06_ev": 1.45, "above_valence_edge_in_r2scan_ev": 3.21, "notes_on_hse06": ["Here the spin changes on the atoms beside the I, and hardly on the I itself."]}, {"charges": "0/−1", "above_valence_edge_in_hse06_ev": 4.49, "below_conduction_edge_in_hse06_ev": 1.02, "above_valence_edge_in_r2scan_ev": 3.74, "notes_on_hse06": ["Here the spin changes on the atoms beside the I, and hardly on the I itself."]}], "vertical_levels": [{"from_charge": "+1", "to_charge": "0", "above_valence_edge_in_hse06_ev": 5.4, "below_conduction_edge_in_hse06_ev": 0.11}, {"from_charge": "0", "to_charge": "+1", "above_valence_edge_in_hse06_ev": 2.74, "below_conduction_edge_in_hse06_ev": 2.76}, {"from_charge": "0", "to_charge": "−1", "above_valence_edge_in_hse06_ev": 5.59, "below_conduction_edge_in_hse06_ev": -0.09, "notes_on_hse06": ["Here it lies within the conduction band."]}, {"from_charge": "−1", "to_charge": "0", "above_valence_edge_in_hse06_ev": 3.26, "below_conduction_edge_in_hse06_ev": 2.25}], "u_by_charge_in_hse06_ev": {"0": 0.43}, "states_in_hse06": [{"charge": "+1", "unpaired_electrons": 0, "lowest_of_the_charges_tried_at_fermi_levels": "below 4.06 eV", "formation_energy_in_r2scan_ev": 3.37, "correction_included_in_hse06_ev": 0.42, "bonds_of_the_added_I": "Hf at 2.88, Hf at 2.91, Hf at 2.91, Al at 2.97 Å", "other_minima": [{"uncorrected_energy_over_this_in_hse06_ev": 0.09, "unpaired_electrons": 0}], "unpaired_electrons_tried_in_either_method": [0], "starts": {"HSE06": 2, "r²SCAN": 9}, "largest_force_ev_per_angstrom": 0.053, "relaxed_positions_of_atoms_that_moved_over_0.15_angstrom": {"Al11": [7.25, 8.21, 4.05], "Al18": [8.55, 11.73, 2.55], "Al22": [3.38, 4.19, 2.97], "Hf30": [9.22, 9.18, 5.96], "Hf32": [10.41, 0.67, 7.88], "Hf40": [1.9, 2.1, 5.57], "O48": [10.64, 7.89, 6.95], "O49": [5.78, 0.91, 3.49], "O55": [8.79, 1.73, 7.01], "O60": [-0.35, 8.08, 4.59], "O68": [10.65, 3.1, 5.46], "O70": [3.27, 0.59, 4.44], "O77": [8.71, 1.52, 3.96], "O78": [2.82, 3.05, 9.34], "O82": [8.52, 9.59, 3.89], "O89": [9.83, 10.76, 1.82], "O91": [1.74, 3.78, 6.9], "O92": [3.76, 5.7, 4.0], "O94": [8.14, 6.78, 3.58], "O95": [2.77, 3.57, 4.59], "O96": [9.17, 10.07, 7.8], "O98": [7.64, 8.06, 5.86], "O107": [9.7, 1.85, 9.3], "O108": [1.44, 1.35, 7.68], "O110": [3.99, 4.39, 1.01], "I112": [11.86, 10.41, 5.9]}}, {"charge": "0", "unpaired_electrons": 1, "carriers": "on or beside the defect", "lowest_of_the_charges_tried_at_fermi_levels": "above 4.06 eV and below 4.49 eV", "formation_energy_in_r2scan_ev": 6.57, "bonds_of_the_added_I": "Al at 2.80, Hf at 2.93, Hf at 3.08, Hf at 3.17 Å", "atoms_with_most_spin": [{"atom": "Hf30", "spin": 0.41, "from_the_added_atom_angstrom": 3.2, "bonds": "O at 2.00, O at 2.02, O at 2.10, O at 2.17, O at 2.46, O at 2.48, I at 3.17 Å"}, {"atom": "Hf32", "spin": 0.16, "from_the_added_atom_angstrom": 2.9, "bonds": "O at 2.00, O at 2.01, O at 2.08, O at 2.09, O at 2.11, I at 2.93 Å"}], "unpaired_electrons_tried_in_either_method": [1], "starts": {"HSE06": 1, "r²SCAN": 14}, "largest_force_ev_per_angstrom": 0.035, "relaxed_positions_of_atoms_that_moved_over_0.15_angstrom": {"Al22": [3.38, 4.15, 2.97], "Hf32": [10.37, 0.69, 7.79], "Hf40": [1.86, 2.06, 5.58], "O48": [10.6, 7.86, 6.94], "O49": [5.75, 0.88, 3.49], "O50": [2.71, 7.37, 5.61], "O55": [8.69, 1.74, 7.06], "O70": [3.26, 0.63, 4.43], "O78": [2.83, 3.07, 9.32], "O91": [1.72, 3.81, 6.87], "O92": [3.76, 5.67, 3.96], "O95": [2.71, 3.55, 4.57], "O107": [9.67, 1.86, 9.26], "O108": [1.38, 1.46, 7.66], "O110": [4.02, 4.38, 1.0], "I112": [12.36, 10.12, 6.4]}}, {"charge": "−1", "unpaired_electrons": 0, "carriers": "on or beside the defect", "lowest_of_the_charges_tried_at_fermi_levels": "above 4.49 eV", "formation_energy_in_r2scan_ev": 10.31, "correction_included_in_hse06_ev": -0.18, "bonds_of_the_added_I": "Al at 2.77, Hf at 2.97, Hf at 3.13, Hf at 3.25 Å", "other_minima": [{"uncorrected_energy_over_this_in_hse06_ev": 0.77, "unpaired_electrons": 2, "carriers": "some trapped elsewhere in the film"}], "unpaired_electrons_tried_in_either_method": [0, 2], "starts": {"HSE06": 2, "r²SCAN": 21}, "largest_force_ev_per_angstrom": 0.034, "relaxed_positions_of_atoms_that_moved_over_0.15_angstrom": {"Al11": [7.27, 8.2, 4.01], "Al12": [9.57, 3.95, 0.4], "Al13": [8.02, 1.17, 5.55], "Al18": [8.42, 11.24, 2.75], "Al22": [3.36, 4.1, 3.04], "Hf40": [1.79, 2.04, 5.62], "O48": [10.6, 7.85, 6.95], "O50": [2.72, 7.33, 5.62], "O55": [8.42, 1.55, 7.24], "O70": [3.23, 0.62, 4.47], "O78": [2.88, 3.09, 9.3], "O79": [6.4, 2.14, 5.58], "O80": [9.54, 2.46, 1.52], "O85": [5.19, 3.82, 3.37], "O89": [9.85, 10.79, 1.8], "O91": [1.67, 3.8, 6.9], "O101": [0.38, 3.29, 10.68], "O107": [9.66, 1.89, 9.23], "O108": [1.35, 1.45, 7.67], "O110": [4.1, 4.34, 0.95], "I112": [12.43, 10.04, 6.53]}}]}